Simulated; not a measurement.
{"formula": "BaGa2Te2S2", "space_group": "Cccm", "property": "effective masses", "method": {"name": "r²SCAN+rVV10 without spin–orbit coupling or phonons, as the bare bands' conductivity masses, averaged over each edge's carriers at 300 K", "program": "The DFT code and BoltzTraP2 26.3.1", "known_error": "In our tests against HSE06 with spin–orbit coupling, r²SCAN's mean masses were 8% off for the electrons of 12 semiconductors and 13% off for the holes of nine, which were mostly too light."}, "notes": ["A carrier's mass is the harmonic mean over directions.", "The distance to the next band is the least at one k-point, among the states within 0.1 eV of the edge.", "Spin–orbit coupling on its heavy atoms can change the masses markedly.", "Coordinates of k are in the reciprocal axes of the conventional cell.", "The remaining notes are on the crystal's structure and ground state.", "The gap in r²SCAN+rVV10 is typically 20 to 30% too narrow, by our tests."], "structure": {"cell": {"a": 6.458, "b": 11.699, "c": 11.446}, "sites": [["Ba", "4a", 0, 0, 0.25], ["Ga", "8l", 0.0193, 0.2616, 0], ["Te", "8k", 0.25, 0.25, 0.3288], ["S", "8l", 0.2288, 0.1003, 0]], "relaxed_in": "r²SCAN+rVV10", "starting_structure": "a calculated one, made by putting other elements into a structure from the Materials Project or the Crystallography Open Database and relaxing it with the learned potential PET-OMat"}, "values": {"electron_mass_mₑ": 0.41, "electron_masses_by_direction_mₑ": {"along c": 0.25, "along a": 0.51, "along b": 0.75}, "electron_density_of_states_mass_mₑ": 0.44, "effective_density_of_conduction_states_at_300_K_per_cm3": 7.4e+18, "conduction_bottom_at": "zone-boundary point k = (0, 1, 0)", "distance_to_the_next_conduction_band_eV": 1.21, "hole_mass_mₑ": 0.76, "hole_masses_by_direction_mₑ": {"along c": 0.35, "along a": 1.0, "along b": 10}, "hole_density_of_states_mass_mₑ": 1.7, "effective_density_of_valence_states_at_300_K_per_cm3": 5.4e+19, "valence_top_at": "Γ", "distance_to_the_next_valence_band_eV": 0.39}, "ground_state": {"method": "r²SCAN+rVV10", "program": "dft", "energy_above_hull_meV_per_atom": 49, "magnetic_order": "none"}, "run_times": {"this_property": ["r²SCAN+rVV10 single point with band energies, 6 runs (14 atoms, 24 k-points): from 10 s (bands at 34 k-points) to 28 s (bands at 320 k-points) on 16 vCPUs (AMD EPYC), summing to 2.3 min.", "r²SCAN+rVV10 single point with band energies (14 atoms, 24 k-points, bands at 1 k-point): 46 s on 4 vCPUs (AMD EPYC).", "BoltzTraP2, band interpolation and Boltzmann transport (14 atoms, 3 bands, 679 irreducible k-points): 14 s on 4 vCPUs (Intel Xeon).", "Together these used 41 vCPU-minutes."]}}